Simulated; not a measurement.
{"formula": "Cs4Co3F10", "space_group": "P-1", "property": "Bader charges", "method": {"name": "r²SCAN+U (U = 2.3 eV on Co), with Bader's analysis of the density", "program": "our DFT code", "known_error": "In our tests on over 100 crystals, our DFT code's and VASP's mean charges of an element differed by 0.01 e in the median, and by about 0.3 e at most, in perchlorates, where our DFT code's match a calculation with all the electrons."}, "notes": ["A Bader charge is not an oxidation state: in a salt it's usually smaller, and in an alloy it also counts how the atoms share the space.", "Our own script averages the atoms' charges, and gives any maximum of the density on a bond between two like atoms of a non-metal or metalloid to those atoms.", "The remaining notes are on the crystal's structure and ground state.", "The crystal's structure is within 0.1 Å of space group Cmce.", "In our tests on five chlorides and bromides, the gap in r²SCAN with a U was up to 1.5 eV too narrow. We have tested no fluoride, whose gap may be several eV too narrow.", "r²SCAN+U can choose the wrong magnetic order, or give one to a crystal that really has none.", "With a U, an order of the d orbitals can distort a crystal far more than it really does."], "values": {"mean_charges_e": {"Cs": 0.92, "Co": 1.51, "F": -0.82}, "mean_basin_volumes_Å3": {"Cs": 33.8, "Co": 9.2, "F": 14.8}}, "structure": {"cell": {"a": 6.204, "b": 7.9, "c": 13.872, "alpha": 90.07, "beta": 90.06, "gamma": 113.01}, "sites": [["Cs", "2i", 0.0432, 0.0869, 0.3614], ["Cs", "2i", 0.2417, 0.4882, 0.1096], ["Cs", "2i", 0.2551, 0.5107, 0.6094], ["Cs", "2i", 0.4567, 0.9122, 0.8602], ["Co", "1a", 0, 0, 0], ["Co", "1f", 0.5, 0, 0.5], ["Co", "2i", 0.1226, 0.2406, 0.8459], ["Co", "2i", 0.3786, 0.7579, 0.3451], ["F", "2i", 0.0221, 0.0492, 0.1456], ["F", "2i", 0.115, 0.8001, 0.0377], ["F", "2i", 0.1334, 0.7702, 0.2507], ["F", "2i", 0.1848, 0.8019, 0.4625], ["F", "2i", 0.2449, 0.4902, 0.3549], ["F", "2i", 0.2525, 0.5092, 0.8542], ["F", "2i", 0.3148, 0.1982, 0.9622], ["F", "2i", 0.3622, 0.2311, 0.7479], ["F", "2i", 0.3838, 0.1988, 0.5373], ["F", "2i", 0.4759, 0.9515, 0.6459]], "relaxed_in": "r²SCAN+U (U = 2.3 eV on Co)", "starting_structure": "a measured one from the Crystallography Open Database"}, "ground_state": {"method": "r²SCAN+U", "program": "our DFT code", "energy_above_hull_meV_per_atom": 0, "magnetic_order": "ferrimagnetic"}, "notes_on_the_results": {"notes": ["The remaining notes are on the crystal's structure and ground state.", "The crystal's relaxation began in space group Cmce with 34 atoms in the primitive cell, and didn't keep that symmetry.", "Its opposed Co moments are equal, as in an antiferromagnet, and it counts as ferrimagnetic only because no symmetry relates their sites."]}, "run_times": {"this_property": ["Our DFT code, r²SCAN+U single point with Bader charges (34 atoms, 96 k-points, spin-polarised): 3.0 min on 16 vCPUs (AMD EPYC)."]}}